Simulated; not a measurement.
{"formula": "Ce3FeAlS7", "space_group": "P6_3", "property": "a calculation that gave no result", "of": {"calculation": "small strains"}, "method": {"name": "small strains, for the crystal as relaxed in r²SCAN", "program": "The DFT code for the ground state"}, "notes": ["The remaining notes are on the crystal's structure and ground state.", "r²SCAN leaves the 4f electron of trivalent Ce at the Fermi level, which can make an insulator a metal. A partly filled 4f shell has several states in r²SCAN, and a calculation can end in one that is up to 0.1 eV per atom above the lowest.", "Beside the open 4f shell of trivalent Ce, Eu or Yb, the gap in r²SCAN usually opens at the 4f levels, and was 4 to 8 times too narrow in our tests on five oxides.", "r²SCAN can choose the wrong magnetic order, or give one to a crystal that really has none."], "caution": "The crystal's structure or ground state is in some doubt; see the notes after the results.", "structure": {"cell": {"a": 10.041, "c": 6.113}, "sites": [["Ce", "6c", 0.1444, 0.3741, 0], ["Fe", "2a", 0, 0, 0.3035], ["Al", "2b", "1/3", "2/3", 0.422], ["S", "2b", "1/3", "2/3", 0.7856], ["S", "6c", 0.0913, 0.2307, 0.5613], ["S", "6c", 0.0983, 0.5778, 0.2759]], "relaxed_in": "r²SCAN", "starting_structure": "a calculated one from the Materials Project"}, "ground_state": {"method": "r²SCAN", "program": "dft", "energy_above_hull_meV_per_atom": 0, "magnetic_order": "ferrimagnetic"}, "notes_on_the_results": {"notes": ["A strained cell's electrons did not reach self-consistency.", "The remaining notes are on the crystal's structure and ground state.", "Its opposed Ce and Fe moments are equal, as in an antiferromagnet, and it counts as ferrimagnetic only because the cell that was calculated lacks the symmetry that relates their sites in the structure that is given.", "In its magnetic order, a distortion strains the crystal by up to 0.6% and shifts atoms by up to 0.05 Å, which is averaged out in the structure that is given."]}, "run_times": {"this_calculation": ["r²SCAN relaxation in a fixed cell for the elastic constants, with its SCF unconverged, 13 runs (24 atoms, 200 k-points, spin-polarised): 18 to 53 min each on 16 vCPUs (AMD EPYC), summing to 6.9 h."]}}